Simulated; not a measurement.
{"formula": "NbV4N2", "space_group": "C2/m", "property": "orbital make-up of the electronic states", "method": {"name": "r²SCAN, with Löwdin's projections of the states", "program": "our DFT code", "known_error": "In our tests on 61 crystals, our DFT code and VASP agreed within 0.05 eV on a centre and 1 point on a share nine times in ten, but another choice of orbitals often changes a share by 10 to 60% of itself, and typically moves a centre by 0.1 eV, or by 0.3 for an early metal's d and 0.7 for a metal's p."}, "notes": ["Our DFT code projects the states on free atoms' orbitals, made orthogonal by Löwdin's method, and our own script averages over energy, so counts and shares are approximate.", "A shell's centre is the mean energy of the middle 80% of its filled states, over all its element's atoms, and its marks are the means around their 10% and 90% points. Its count includes its share of the bonds, so a formally empty shell has one too.", "What a shell has below the lowest energy that is counted, as in the 2s bands of N, O and F, is left out, so its count can be short.", "Energies are from the Fermi level, and states are counted down to −12 eV. A shell may have gaps between its marks, so its centre is a mean and needn't be a level. Weight in a distant band can pull a mark far out, and the centre too.", "Densities of states are of both spins, and are converged to about 5%, except beside narrow peaks and in dips. Those at the Fermi level are averaged over about 0.1 eV, so beside a steep edge they take in its tail.", "The rest of the states lies in shells that aren't named, such as most elements' outer s, or in no orbital, as between the atoms. Most metals' empty p shells aren't projected on, so their neighbours' counts and shares take in part of that weight."], "values": {"filled_shells": {"Nb 4d": {"electrons_per_atom": 4.3, "centre_eV": -2.07, "lower_mark_eV": -3.3, "upper_mark_eV": -0.6}, "V 3d": {"electrons_per_atom": 3.7, "centre_eV": -2.45, "lower_mark_eV": -6.5, "upper_mark_eV": -0.5}, "N 2p": {"electrons_per_atom": 4.1, "centre_eV": -6.49, "lower_mark_eV": -7.7, "upper_mark_eV": -4.9}}, "states_at_the_fermi_level_per_eV_per_atom": 0.69, "mean_states_per_eV_per_atom_in_ranges_from_the_fermi_level": {"−1.5 to 0 eV": 0.71, "−0.3 to 0 eV": 0.65, "0 to 0.3 eV": 0.68, "0 to 1.5 eV": 1.03}, "shares_at_the_fermi_level_percent": {"V 3d": 76, "Nb 4d": 16, "N 2p": 3, "the rest": 5}, "states_at_the_fermi_level_per_eV_per_atom_of_its_element": {"Nb 4d": 0.78, "V 3d": 0.91, "N 2p": 0.076}}, "structure": {"cell": {"a": 4.923, "b": 2.908, "c": 11.475, "beta": 99.79}, "sites": [["Nb", "2a", 0, 0, 0], ["V", "4i", 0.2859, 0, 0.4041], ["V", "4i", 0.4536, 0, 0.7922], ["N", "4i", 0.0834, 0, 0.6936]], "relaxed_in": "r²SCAN", "starting_structure": "a calculated one from the Alexandria database"}, "ground_state": {"method": "r²SCAN", "program": "our DFT code", "energy_above_hull_meV_per_atom": 96, "magnetic_order": "none"}, "notes_on_the_results": {"notes": ["Within 1.5 eV of the Fermi level the density of states, per eV and atom and averaged over about 0.1 eV, is highest (1.64) at the upper end of that range. Within 1.5 eV of the Fermi level it is lowest (0.49) at −0.45 eV."]}, "run_times": {"this_property": ["Our DFT code, r²SCAN single point with density of states (7 atoms, 14×14×14 k-mesh, 26×26×26 k-mesh for the density of states): 73 s on 16 vCPUs (AMD EPYC)."]}}